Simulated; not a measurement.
{"formula": "Cd4Te3S", "space_group": "Pmn2_1", "property": "point defect", "of": {"defect": "Te on S's site"}, "method": {"name": "r²SCAN+rVV10 supercell at one k-point, searched from several starting structures in PBEsol, corrected for its size, and set against HSE06's band edges", "program": "VASP 6.6.1, with our DFT code for the band edges and the permittivity, and pydefect 0.10.1 for the correction"}, "notes": ["Charges from +2 to −2 were calculated, in a supercell of 48 atoms whose images lie 10.7 Å apart. There, at one mean-value k-point, away from Γ, VASP relaxed 17 defect structures with PBEsol, and then, with r²SCAN+rVV10, the best at each charge that the defect held. A relaxation stops, often at its first step in the second functional, once it is predicted to gain under 4 meV more in the first or 8 meV in the second, and that gain is counted. One that runs out of steps may have up to 50 meV left. The size correction (after Kumagai and Oba) uses a static permittivity of 9.9 to 10.5 by axis.", "An electron that might trap itself beside it wasn't sought. Only the nearest neighbours are listed, so longer bonds may be left out.", "The remaining notes are on the crystal's structure and ground state.", "The gap in r²SCAN+rVV10 is typically 20 to 30% too narrow, by our tests.", "With spin–orbit coupling a gap in r²SCAN+rVV10 is usually too narrow, so it needn't be nearer the real one than the gap without."], "caution": "Some of these results are doubtful; see the notes after them.", "values": {"stable_charges": null, "transition_levels": null, "formation_energy_with_fermi_level_at_valence_band_top_eV": null, "formation_energy_with_fermi_level_in_mid_gap_eV": null}, "structure": {"cell": {"a": 8.967, "b": 7.758, "c": 7.35}, "sites": [["Cd", "2a", 0, 0.1373, 0], ["Cd", "2a", 0, 0.8262, 0.4629], ["Cd", "4b", 0.2339, 0.6756, 0.0019], ["Te", "2a", 0, 0.1593, 0.6167], ["Te", "4b", 0.248, 0.3298, 0.1184], ["S", "2a", 0, 0.8284, 0.1166]], "relaxed_in": "r²SCAN+rVV10", "starting_structure": "a calculated one from the Alexandria database"}, "ground_state": {"method": "r²SCAN+rVV10", "program": "our DFT code", "energy_above_hull_meV_per_atom": 14, "magnetic_order": "none"}, "notes_on_the_results": {"notes": ["The band edges are HSE06's, by our DFT code, 1.6 eV apart. Aligned by the mean electrostatic potential, HSE06's valence-band top lies 0.24 eV below r²SCAN+rVV10's, and its conduction-band bottom 0.19 eV above r²SCAN+rVV10's, whose gap is 1.21 eV with the supercell's settings. These values leave out spin–orbit coupling, which narrows the ground state's gap by 0.19 eV. Unless it is said below, a deep level stays put while those edges move, so its depth changes by that edge's shift.", "The defect's levels aren't settled, since at a charge of +2 the whole cell rearranged. Started from the same rearrangement, the perfect supercell gains nothing that matters in PBEsol, so the rearrangement is the defect's own, and reaches too far for this cell.", "The study goes on without counting those runs of the defect, so none of the numbers below is settled. That leaves no calculated state at a charge of +2, though one there may be stable. It may lie far lower, so any formation energy below may be far too high, and any charge beyond those that were calculated is a guess. The states that are counted give no level in the gap.", "At a charge of 0, it has 4 Cd at 2.78 Å, where S had 4 Cd at 2.55 Å.", "Formation energy, not settled: 0.03 eV with the Fermi level in mid-gap (0.03 eV at the valence-band top and 0.03 eV at the conduction-band bottom), under the conditions of growth that favour the defect most, with chemical potentials, counted from the elements at 0 K, of 0.00 eV for Te and −0.54 eV for S, in equilibrium with solid CdS from the Materials Project and solid CdTe from the Materials Project. These energies put the crystal 14 meV per atom above its competing phases of other formulas, which is within the functional's error, so it is taken as level with them, which narrows the chemical potentials' range or fixes them.", "These further numbers aren't settled. A state at a charge of +2 isn't counted, since the whole cell rearranged. If it is counted, then by r²SCAN+rVV10's own states, at +2 and 0, the uncounted state at a charge of +2 misses being stable by 3.45 eV.", "The remaining notes are on the crystal's structure and ground state.", "The ground state's band edges weren't searched for again with spin–orbit coupling, so its gap with that may be too wide."], "on_the_method": {"known_error": "This sort of defect wasn't checked systematically, but donors' levels deeper than 0.1 eV were 0.4 eV from measured ones on average, and anion vacancies' 0.6 eV; formation energies were 0.5 eV off for Schottky and Frenkel pairs, nearly all in halides, and a like calculation of neutral oxygen vacancies was 0.8 eV off."}}, "run_times": {"this_property": ["Our DFT code, r²SCAN single point, 2 runs (16 atoms): 22 s (3×3×3 k-mesh) and 55 s (96 k-points) on 4 vCPUs (AMD EPYC).", "Our DFT code, r²SCAN single point with band energies (16 atoms, 3×3×3 k-mesh, bands at 57 k-points): 32 s on 16 vCPUs (AMD EPYC).", "Our DFT code, r²SCAN single point with band energies (16 atoms, 3×3×3 k-mesh, bands at 4 k-points): 27 s on 4 vCPUs (AMD EPYC).", "Our DFT code, HSE06 single point (16 atoms, 36 k-points): 2.6 min on 32 vCPUs (AMD EPYC).", "Our DFT code, r²SCAN single point with band energies (16 atoms, 54 k-points, bands at 4 k-points): 31 s on 4 vCPUs (AMD EPYC).", "Our DFT code, r²SCAN DFPT Γ-point phonons, permittivity and Born charges with their ground state (16 atoms, 54 k-points, 250-point k-mesh for the density and further k-points of its own for the field's response): 7.2 min on 16 vCPUs (AMD EPYC).", "pydefect, finite-size charge corrections, 14 runs: 2 s each on 4 vCPUs (Intel Xeon), summing to 28 s.", "Its runs, timed or not, include those on the perfect crystal, and any on an element, but not those behind its hull of competing phases."]}}